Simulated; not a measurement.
{"formula": "Ti6Ga2C", "space_group": "Fm-3m", "property": "magnetic moments under pressure", "method": {"name": "r²SCAN, from cells of slightly less and more volume with the shape and atoms relaxed, at 0 K", "program": "dft", "known_error": "In our tests of r²SCAN on three strongly magnetic metals, the net moment's fall with pressure was within 12% of the measured one in two of them, but three times too small in YFe₂, and in 29 crystals whose d ln m/d ln V was 1 or more, another meta-GGA found no magnetic order in half, and typically differed by a factor of two in the rest."}, "caution": "Some of these results are doubtful; see the notes after them.", "values": {"log_moment_slope_with_log_volume": 5.82, "hydrostatic_bulk_modulus_GPa": 131}, "structure": {"cell": {"a": 8.174}, "sites": [["Ti", "24e", 0.2546, 0, 0], ["Ga", "8c", 0.25, 0.25, 0.25], ["C", "4a", 0, 0, 0]], "relaxed_in": "r²SCAN", "starting_structure": "a calculated one from the Alexandria database"}, "ground_state": {"method": "r²SCAN", "program": "dft", "energy_above_hull_meV_per_atom": 65, "magnetic_order": "ferromagnetic"}, "notes_on_the_results": {"notes": ["With 2% less and more volume (steps of 0.02 in ln V), and the shape and atoms relaxed, in the same magnetic order, the pressure changes by +2.75 and −2.50 GPa, which is a bulk modulus of 131 GPa.", "The integral of the spin density's size, which is 0.35 μB per atom, changes by −10.30% when squeezed and by +12.99% when stretched, so d ln m/d ln V is 5.82. The net moment changes by −0.294 and +0.369 μB per formula unit.", "In this method a strain lowers the structure's energy, so it is mechanically unstable, and these results are for it with its symmetry kept.", "The remaining notes are on the crystal's structure and ground state.", "DFT often gives a metal weak moments that the real one lacks, so this one's may not be real."]}, "run_times": {"this_property": ["r²SCAN relaxation in a fixed cell, 3 runs (9 atoms, 9×9×9 k-mesh, spin-polarised): from 11 s (3 steps) to 16 s (4 steps) on 16 vCPUs (AMD EPYC), summing to 40 s."]}}